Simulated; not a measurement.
{"material": "amorphous Co₇₅B₂₀W₅", "nominal_atomic_percent": {"B": 20.0, "Co": 75.0, "W": 5.0}, "how_its_cells_were_made": "The learned potential PET-OMat-S 1.0 cooled 4 melts of about 100 atoms (starting temperature 2500 to 2800 K) at 70 to 78 K/ps, with its pressure corrected to DFT's, to 45% of their starting temperature, and then to 300 K in a few ps. VASP, in r²SCAN at one k-point, with collinear spin from a ferromagnetic start, then relaxed each glass's atoms and volume at 0 K. So fast a quench leaves more disorder than a real glass has, and the composition may really crystallise or unmix.", "cell": "Number 2 of 4. One cell's values scatter about the glass's.", "atoms_in_the_cell": {"B": 20, "Co": 76, "W": 5}, "structure": {"method": "A learned potential's quench, relaxed in r²SCAN by VASP.", "cubic_cell_side_angstrom": 10.035, "positions_angstrom": {"B": [[7.03, 3.89, 9.34], [4.64, 1.89, 8.77], [2.15, 1.47, 0.83], [6.99, 6.15, 2.34], [5.26, 5.55, 3.0], [9.35, 7.97, 1.99], [2.52, 8.26, 2.06], [3.26, 0.15, 4.77], [0.42, 1.91, 5.76], [3.59, 5.2, 0.36], [1.07, 5.17, 5.05], [1.93, 3.09, 8.18], [0.38, 8.88, 9.88], [7.4, 9.19, 9.72], [0.16, 3.89, 1.91], [5.35, 2.79, 5.98], [1.05, 8.14, 6.7], [3.55, 5.07, 6.37], [2.43, 7.63, 7.7], [8.94, 6.12, 8.45]], "Co": [[1.02, 7.26, 0.98], [6.21, 0.58, 8.85], [8.78, 3.94, 8.36], [8.68, 7.84, 7.37], [2.85, 4.72, 4.06], [5.7, 8.11, 9.55], [8.54, 3.55, 0.81], [6.78, 7.22, 5.74], [5.29, 9.0, 5.48], [2.33, 9.45, 0.34], [5.06, 2.11, 2.49], [4.17, 0.94, 0.54], [0.77, 3.49, 3.89], [6.28, 1.46, 4.66], [4.2, 4.2, 1.96], [8.82, 1.55, 4.44], [9.44, 3.53, 6.06], [2.41, 2.75, 2.33], [0.05, 5.31, 9.89], [5.89, 2.61, 0.32], [5.77, 7.58, 3.37], [8.0, 5.41, 6.57], [1.25, 1.13, 4.09], [4.49, 8.68, 1.58], [10.03, 1.81, 2.11], [5.18, 3.83, 4.21], [3.38, 3.26, 9.9], [8.92, 9.8, 8.56], [9.64, 7.57, 5.39], [9.23, 5.41, 4.53], [9.41, 9.41, 3.76], [0.75, 7.25, 8.62], [8.49, 3.61, 3.34], [0.97, 3.13, 0.02], [1.83, 3.69, 6.2], [0.83, 9.44, 2.13], [6.53, 8.9, 7.48], [0.24, 5.66, 6.9], [6.6, 4.18, 2.07], [4.93, 0.01, 3.47], [5.62, 4.85, 6.55], [5.35, 6.29, 1.06], [7.18, 9.67, 3.25], [2.25, 1.2, 6.4], [3.11, 8.97, 6.36], [8.19, 7.36, 3.57], [0.42, 0.87, 10.0], [1.34, 9.56, 8.1], [3.87, 3.21, 7.36], [2.28, 6.63, 5.82], [8.14, 1.78, 9.52], [8.7, 9.83, 1.14], [6.24, 0.17, 1.14], [7.28, 3.43, 5.45], [0.28, 1.91, 7.82], [4.54, 6.23, 4.86], [7.76, 9.37, 5.49], [6.28, 2.82, 7.86], [1.47, 8.91, 4.69], [7.48, 5.6, 0.21], [4.73, 0.96, 6.73], [5.16, 4.83, 9.05], [6.88, 5.44, 4.29], [8.79, 7.62, 9.91], [2.6, 1.35, 8.78], [3.46, 8.21, 3.95], [3.61, 2.14, 4.59], [7.53, 1.78, 2.21], [9.97, 9.97, 6.19], [4.03, 9.45, 8.51], [2.92, 0.42, 2.56], [7.14, 7.97, 1.45], [6.82, 6.49, 8.23], [3.42, 6.47, 2.38], [1.79, 4.99, 1.48], [9.15, 5.73, 2.02]], "W": [[4.54, 7.01, 7.34], [1.04, 6.83, 3.41], [8.0, 1.44, 6.88], [2.37, 5.24, 8.42], [3.32, 7.28, 9.8]]}}, "density": {"method": "The volume that VASP's r²SCAN gave after the learned potential's quench.", "known_error": "Against 31 measured amorphous metals it was 3% high on average, and its root-mean-square error in a change was 9%.", "g_per_cm3": 9.22}}